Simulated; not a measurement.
{"formula": "Sb4Te3", "space_group": "R-3m", "property": "Raman spectrum", "method": {"name": "harmonic modes at Γ, from force constants by displacements in r²SCAN+rVV10", "program": "The DFT code, with our own scripts for the modes and their symmetries", "known_error": "In our tests on 8 metals, half of 23 measured Raman lines were met within 2.1%, but three were 13 to 15% off."}, "notes": ["Only a few kinds of bond are examined in naming a mode's motion, so it may also stretch others.", "The lines' areas aren't calculated.", "The k-points can move a metal's low modes far: in our tests a denser mesh raised one by half in one metal, and made a large imaginary one real in another.", "The values leave out spin–orbit coupling."], "caution": "Some of these results are doubtful; see the notes after them.", "values": {"lines_allowed_by_symmetry": 14, "strongest_line_cm-1": null, "strongest_line_percent_of_area": null, "strongest_line_efficiency_1e-9_per_cm_per_sr": null, "total_efficiency_1e-9_per_cm_per_sr": null, "lines": [{"frequency_cm-1": 15, "symmetry": "Eg", "kinetic_energy_and_motion": "Sb 52%, Te 48%"}, {"frequency_cm-1": 22, "symmetry": "A1g", "kinetic_energy_and_motion": "Te 59%, Sb 41%"}, {"frequency_cm-1": 43, "symmetry": "Eg", "kinetic_energy_and_motion": "Sb 86%"}, {"frequency_cm-1": 48, "symmetry": "Eg", "kinetic_energy_and_motion": "Sb 72%, Te 28%"}, {"frequency_cm-1": 54, "symmetry": "A1g", "kinetic_energy_and_motion": "Sb 94%; stretches Sb–Sb"}, {"frequency_cm-1": 68, "symmetry": "A1g", "kinetic_energy_and_motion": "Te 60%, Sb 40%"}, {"frequency_cm-1": 87, "symmetry": "Eg", "kinetic_energy_and_motion": "Te 55%, Sb 45%; stretches Sb–Te"}, {"frequency_cm-1": 102, "symmetry": "Eg", "kinetic_energy_and_motion": "Te 91%"}, {"frequency_cm-1": 106, "symmetry": "Eg", "kinetic_energy_and_motion": "Te 63%, Sb 37%; stretches Sb–Te"}, {"frequency_cm-1": 116, "symmetry": "A1g", "kinetic_energy_and_motion": "Te 100%; stretches Sb–Te"}, {"frequency_cm-1": 142, "symmetry": "Eg", "kinetic_energy_and_motion": "Sb 99%; stretches Sb–Sb"}, {"frequency_cm-1": 161, "symmetry": "A1g", "kinetic_energy_and_motion": "Sb 64%, Te 36%; stretches Sb–Te"}, {"frequency_cm-1": 167, "symmetry": "A1g", "kinetic_energy_and_motion": "Sb 68%, Te 32%; stretches Sb–Te"}, {"frequency_cm-1": 173, "symmetry": "A1g", "kinetic_energy_and_motion": "Sb 93%; stretches Sb–Sb"}], "optical_modes_by_where_symmetry_allows_them": {"Raman": "7A1g + 7Eg", "infrared": "6A2u + 6Eu"}}, "structure": {"cell": {"a": 4.302, "c": 84.315}, "sites": [["Sb", "6c", 0, 0, 0.0319], ["Sb", "6c", 0, 0, 0.2507], ["Sb", "6c", 0, 0, 0.3195], ["Sb", "6c", 0, 0, 0.4626], ["Te", "6c", 0, 0, 0.1058], ["Te", "6c", 0, 0, 0.1841], ["Te", "6c", 0, 0, 0.3958]], "relaxed_in": "r²SCAN+rVV10", "starting_structure": "a measured one from the Crystallography Open Database"}, "ground_state": {"method": "r²SCAN+rVV10", "program": "dft", "energy_above_hull_meV_per_atom": 2, "magnetic_order": "none"}, "notes_on_the_results": {"notes": ["In r²SCAN+rVV10 the crystal has no gap, so any laser would be in resonance.", "The lowest frequency is too near zero to tell whether the crystal would distort, since for such a vibration a real one under 20 cm⁻¹ can't be told from an imaginary one.", "A separate calculation of its harmonic spectrum, by frozen waves, found no imaginary mode at its own wavevectors.", "The remaining notes are on the crystal's structure and ground state.", "The ground state's bands, in r²SCAN+rVV10, touch or overlap only slightly, and that functional can close a real gap."]}, "run_times": {"this_property": ["r²SCAN+rVV10 finite-difference Γ-point phonons with their ground state (14 atoms, 256 k-points): 17 min on 16 vCPUs (AMD EPYC)."]}}